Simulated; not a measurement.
{"formula": "RbAgHfS3", "space_group": "P2_1/m", "property": "effective masses", "method": {"name": "r²SCAN without spin–orbit coupling or phonons, as the bare bands' conductivity masses, averaged over each edge's carriers at 300 K", "program": "The DFT code and BoltzTraP2 26.3.1", "known_error": "In our tests against HSE06 with spin–orbit coupling, r²SCAN's mean masses were 8% off for the electrons of 12 semiconductors and 13% off for the holes of nine, which were mostly too light."}, "notes": ["A carrier's mass is the harmonic mean over directions.", "The distance to the next band is the least at one k-point, among the states within 0.1 eV of the edge.", "Values are capped at 50 mₑ. A heavier mass is only rough, and the interpolation's noise can make it far too light.", "Coordinates of k are in the reciprocal axes of the conventional cell.", "The remaining notes are on the crystal's structure and ground state.", "r²SCAN puts Cu's and Ag's filled d levels too high, so such a compound's gap is typically 0.6 to 1.1 eV too narrow, and can close."], "values": {"electron_mass_mₑ": 0.9, "electron_masses_by_direction_mₑ": {"along b": 0.38, "at 9° from a": 1.7, "at 9° from the normal to the ab plane": 7.9}, "electron_density_of_states_mass_mₑ": 1.4, "effective_density_of_conduction_states_at_300_K_per_cm3": 4.4e+19, "conduction_bottom_at": "zone-boundary point k = (0, 0, 0.5)", "distance_to_the_next_conduction_band_eV": 0.27, "hole_mass_mₑ": 1.1, "hole_masses_by_direction_mₑ": {"along b": 0.48, "along [101]": 1.4, "at 7° from [10−1]": "over 50"}, "hole_density_of_states_mass_mₑ": 2.1, "effective_density_of_valence_states_at_300_K_per_cm3": 7.7e+19, "valence_top_at": "Γ", "distance_to_the_next_valence_band_eV": 0.36}, "structure": {"cell": {"a": 8.555, "b": 3.838, "c": 9.626, "beta": 110.81}, "sites": [["Rb", "2e", 0.2373, 0.25, 0.2685], ["Ag", "2e", 0.0699, 0.25, 0.6074], ["Hf", "2e", 0.682, 0.25, 0.1546], ["S", "2e", 0.1311, 0.25, 0.8794], ["S", "2e", 0.531, 0.25, 0.8657], ["S", "2e", 0.7444, 0.25, 0.4287]], "relaxed_in": "r²SCAN", "starting_structure": "a calculated one from the Open Quantum Materials Database"}, "ground_state": {"method": "r²SCAN", "program": "dft", "energy_above_hull_meV_per_atom": 0, "magnetic_order": "none"}, "notes_on_the_results": {"notes": ["Holes, whose edge lies at Γ: 0.48 mₑ along b, 1.45 along [101] and 76 at 7° from [10−1], with a harmonic mean of 1.08. Their density-of-states mass, with all bands and valleys, is 2.11 mₑ. At the edge's own wavevector, the next band lies 0.51 eV lower. Among the states within 0.1 eV of the edge, that vertical distance falls to about 0.36 eV."]}, "run_times": {"this_property": ["r²SCAN single point with band energies (12 atoms, 36 k-points, bands at 52 k-points): 33 s on 4 vCPUs (Intel Xeon).", "r²SCAN single point with band energies, 5 runs (12 atoms, 36 k-points): from 10 s (bands at 134 k-points) to 28 s (bands at 259 k-points) on 16 vCPUs (Intel Xeon), summing to 98 s.", "BoltzTraP2, band interpolation and Boltzmann transport (12 atoms, 4 bands, 681 irreducible k-points): 21 s on 4 vCPUs (Intel Xeon).", "Together these used 30 vCPU-minutes."]}}